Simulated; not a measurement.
{"formula": "CuGa2AsTe2", "space_group": "I-4m2", "property": "point defect", "of": {"defect": "Cu vacancy"}, "method": {"name": "HSE06 supercell at one k-point, with the atoms held where r²SCAN+rVV10 left them after a search in PBEsol, and corrected for its size", "program": "VASP 6.6.1, with our DFT code for the band gap and the permittivities, and pydefect 0.10.1 for the correction", "known_error": "This sort of defect wasn't checked systematically, but donors' levels deeper than 0.1 eV were 0.3 eV from measured ones on average, and anion vacancies' 0.5 eV."}, "notes": ["A shallow level's depth isn't the hybrid's own, since the model takes its mass and permittivity from the study in r²SCAN.", "The remaining notes are on the crystal's structure and ground state.", "The ground state's two gaps alone don't show whether spin–orbit coupling has inverted the bands.", "r²SCAN+rVV10 puts Cu's and Ag's filled d levels too high, so such a compound's gap is typically 0.6 to 1.1 eV too narrow, and can close.", "With spin–orbit coupling a gap in r²SCAN+rVV10 is usually too narrow, unless the bands are inverted, so it needn't be nearer the real one than the gap without."], "caution": "Some of these results are doubtful; see the notes after them.", "values": {"host_band_gap_eV": 0.94, "stable_charges": [0, -1], "transition_levels": [{"charges": "0/-1", "above_valence_band_eV": 0.03, "below_conduction_band_eV": 0.91, "kind": "shallow acceptor"}]}, "structure": {"cell": {"a": 4.141, "c": 17.755}, "sites": [["Cu", "2a", 0, 0, 0], ["Ga", "4e", 0, 0, 0.3266], ["As", "2c", 0, 0.5, 0.25], ["Te", "4f", 0, 0.5, 0.582]], "relaxed_in": "r²SCAN+rVV10", "starting_structure": "a calculated one, made by putting other elements into a structure from the Materials Project or the Crystallography Open Database and relaxing it with the learned potential PET-OMat"}, "ground_state": {"method": "r²SCAN+rVV10", "program": "our DFT code", "energy_above_hull_meV_per_atom": 17, "magnetic_order": "none"}, "notes_on_the_results": {"notes": ["Charges from +1 to −1 were calculated, in a supercell of 54 atoms whose images lie 12.4 Å apart. There, at one mean-value k-point, away from Γ, VASP relaxed six defect structures with PBEsol, and then, with r²SCAN+rVV10, the best at each charge that the defect held. A relaxation stops, often at its first step in the second functional, once it is predicted to gain under 4 meV more in the first or 8 meV in the second, and that gain is counted. One that runs out of steps may have up to 50 meV left. The size correction (after Kumagai and Oba) uses a static permittivity of 12.3 to 12.5 by axis, from our DFT code's perturbation theory with r²SCAN. That functional gives this crystal a direct gap of only 0.42 eV, so the permittivity is a rough one, from a coarse k-mesh that avoids the points of high symmetry.", "VASP then ran HSE06 on two of the defect's structures and on the perfect cell, with the atoms held. Those are the states that were stable in r²SCAN or might become so, and the hybrid hasn't tested any other charge. The valence-band top is the perfect cell's highest level, moved by r²SCAN's step from its k-point to the true top, and the gap of 0.9 eV is HSE06's by our DFT code. These values leave out spin–orbit coupling, which narrows the ground state's gap by 0.15 eV.", "As the Fermi level rises through the gap, the defect's charge goes from 0 to −1. (0/−1) is shallow: no deeper state of its hole was found, and a hydrogen-like model with a calculated band mass of 0.39 free-electron masses binds it by roughly 0.034 eV. No positive state was found to be stable in the gap.", "Counting from the valence-band top, the study from r²SCAN+rVV10's energies, in the same gap, has (0/−1) shallow, about 0.034 eV from the valence-band top by a hydrogen-like model.", "At a charge of −1, its 4 nearest Te (at first 2.53 Å away) move about 0.1 Å inwards.", "In HSE06 some of the charge is in a band at a charge of 0, so that state is left out.", "These further numbers aren't settled. A state at a charge of 0 isn't counted, since some of the charge is in a band. If it is counted, then by HSE06's own states, at 0 and −1, (0/−1) lies 0.07 eV above the valence-band top. The energy of so spread a hole depends on the cell. At its one k-point, the perfect crystal's highest filled level lies 0.18 eV below the valence-band top, and the hole gains up to 0.10 eV by exchange with itself."]}, "run_times": {"this_property": ["Our DFT code, r²SCAN single point, 2 runs (6 atoms): 8 s (64 k-points) and 9 s (243 k-points) on 4 vCPUs (AMD EPYC).", "Our DFT code, r²SCAN single point with band energies, 3 runs (6 atoms): from 9 s (147 k-points, bands at 4 k-points) to 16 s (144 k-points, bands at 87 k-points) on 4 vCPUs (AMD EPYC), summing to 38 s.", "Our DFT code, HSE06 single point with band energies (6 atoms, 147 k-points, bands at 4 k-points): 87 s on 16 vCPUs (AMD EPYC).", "Our DFT code, HSE06 single point (6 atoms, 147 k-points): 37 s on 16 vCPUs (AMD EPYC).", "Our DFT code, r²SCAN DFPT permittivity and Born charges with their ground state (6 atoms, 64 k-points): 4.2 min on 4 vCPUs (AMD EPYC).", "Our DFT code, r²SCAN DFPT Γ-point phonons with their ground state (6 atoms, 64 k-points): 18 min on 4 vCPUs (AMD EPYC).", "pydefect, finite-size charge corrections, 6 runs: 2 s each on 4 vCPUs, summing to 12 s.", "Its runs, timed or not, include those on the perfect crystal, and the semilocal search for the defect's structures."]}}